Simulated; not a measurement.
{"formula": "InAlN2", "space_group": "Pna2_1", "property": "point defect", "of": {"defect": "In vacancy"}, "method": {"name": "HSE06 supercell at one k-point, with the atoms held where r²SCAN left them after a search in PBEsol, and corrected for its size", "program": "VASP 6.6.1, with our DFT code for the band gap and the permittivities, and pydefect 0.10.1 for the correction", "known_error": "This sort of defect wasn't checked systematically, but donors' levels deeper than 0.1 eV were 0.3 eV from measured ones on average, and anion vacancies' 0.5 eV; it binds localised holes less deeply than our study in r²SCAN, by up to 2 eV in the widest gaps."}, "notes": ["Charges from +3 to −3 were calculated, in a supercell of 64 atoms whose images lie 10.3 Å apart. There, at one mean-value k-point, away from Γ, VASP relaxed 49 defect structures with PBEsol, and then, with r²SCAN, the best at each charge that the defect held. A relaxation stops, often at its first step in the second functional, once it is predicted to gain under 4 meV more in the first or 8 meV in the second, and that gain is counted. One that runs out of steps may have up to 50 meV left. The size correction (after Kumagai and Oba) uses a static permittivity of 9.7 to 11.2 by axis.", "At a charge of −1 or above, the vacancy's holes can bond the anions around it in many ways. So further starting structures brought those anions together, or moved one towards the empty site. The most promising new structures, if any, were also relaxed in r²SCAN, and count where it finds them clearly lower. A still lower one isn't ruled out.", "Each charge's spin was chosen at a k-point that splits degenerate levels, and in PBEsol unless another came close there, so a higher one may be the true one. Only the nearest neighbours are listed, so longer bonds may be left out.", "The remaining notes are on the crystal's structure and ground state.", "The gap in r²SCAN is typically 20 to 30% too narrow, by our tests."], "caution": "Some of these results are doubtful; see the notes after them.", "structure": {"cell": {"a": 5.714, "b": 6.646, "c": 5.359}, "sites": [["In", "4a", 0.0908, 0.1235, 0], ["Al", "4a", 0.0761, 0.6256, 0.0028], ["N", "4a", 0.0596, 0.6032, 0.3545], ["N", "4a", 0.1042, 0.147, 0.4061]], "relaxed_in": "r²SCAN", "starting_structure": "a calculated one from the Materials Project"}, "values": {"host_band_gap_eV": 2.78, "stable_charges": null, "transition_levels": [{"charges": "+3/0", "above_valence_band_eV": null, "below_conduction_band_eV": null}, {"charges": "0/-1", "above_valence_band_eV": 1.69, "below_conduction_band_eV": 1.08}, {"charges": "-1/-2", "above_valence_band_eV": 1.9, "below_conduction_band_eV": 0.88}, {"charges": "-2/-3", "above_valence_band_eV": 2.35, "below_conduction_band_eV": 0.42}]}, "ground_state": {"method": "r²SCAN", "program": "our DFT code", "energy_above_hull_meV_per_atom": 14, "magnetic_order": "none"}, "notes_on_the_results": {"notes": ["VASP then ran HSE06 on eight of the defect's structures and on the perfect cell, with the atoms held. Those are the states that were stable in r²SCAN or might become so, and the hybrid hasn't tested any other charge. The valence-band top is the perfect cell's highest level, moved by r²SCAN's step from its k-point to the true top, and the gap of 2.8 eV is HSE06's by our DFT code.", "The study in r²SCAN has these doubts. The closed shell at a charge of +1 came out unstable beside a stable open one, from whose structure it wasn't started. So a lower form or spin of it may have been missed, and its energy and levels aren't settled. With the Fermi level at the valence-band top, Al on In's site and a distant vacancy of Al together cost 1.0 eV less, so there this vacancy may turn into such a pair. The hybrid ran only on its structures, so a level beside a charge of +1 isn't settled here either.", "A hybrid can put a charge's structures and spins in another order than r²SCAN does, and tends to favour bonds between anions. So any other one that r²SCAN had relaxed was to be repeated too, if by r²SCAN's differences of energy it would come within 0.2 eV of being stable in HSE06, or within 0.8 eV where it has more such bonds than r²SCAN's choice. That added five runs, at a charge of +3, +2, +1 and 0. For the charge of +3, a state with one more such bond lies 0.09 eV below the first one that HSE06 ran, and takes its place. r²SCAN had put it about as low as its own choice. For the charge of +2, a state with one more such bond lies 0.05 eV below the first one that HSE06 ran, and takes its place. r²SCAN had put it about as low as its own choice. For the charge of 0, a state with one unpaired electron lies 0.05 eV below the first one that HSE06 ran, and takes its place. r²SCAN had put it 0.07 eV above its own choice.", "As the Fermi level rises through the gap, the defect's charge seems to go from +3 to 0, then −1, then −2, then −3. (0/−1) lies 1.69 eV above the valence-band top and 1.08 eV below the conduction-band bottom. (−1/−2) lies 1.90 eV above the valence-band top and 0.88 eV below the conduction-band bottom. (−2/−3) lies 2.35 eV above the valence-band top and 0.42 eV below the conduction-band bottom.", "At a charge of −3, its 4 nearest N (at first 2.15 to 2.18 Å away) move about 0.2 Å outwards. At a charge of −2, with one unpaired electron and 78% of the atoms' spin on one N, its 4 nearest N (at first 2.15 to 2.18 Å away) move about 0.2 Å outwards. At a charge of −1, with two unpaired electrons and 81% of the atoms' spin on three N, its 4 nearest N (at first 2.15 to 2.18 Å away) move about 0.2 Å outwards. At a charge of 0, with one unpaired electron and 83% of the atoms' spin on three N, its 4 nearest N (at first 2.15 to 2.18 Å away) move about 0.2 Å outwards. At a charge of +3, one N atom nearby moves 2.4 Å, into the empty site, and then has 2 N at 1.36 Å.", "At a charge of +1, HSE06 leaves a force of 1.6 eV/Å, net of any in the perfect cell, on an atom of a localised state that misses being stable by 0.45 eV, so that state might gain up to some tenths of an eV by relaxing. With self-interaction taken out, the study in r²SCAN traps a hole 2.47 eV from the valence-band top, at a charge of −2. Methods can differ by half an eV or more on such a carrier, even on one structure.", "The charge −1 is stable by only 0.10 eV, which is within this method's error, so it may not be stable at all. HSE06 often makes so wide a gap too narrow, by a few tenths of an eV or, in the widest, by over 2 eV, so levels may lie further from one edge or both than is given, and one just inside the true gap may be missed.", "Separate calculations, on this crystal or similar ones, suggest that, at a charge of +3, +2 or +1, the vacancy may have a lower structure than this search found. So the values that this is estimated to change most aren't given, and others may be off by some tenths of an eV. The other values and notes are for the structures that were found, which may persist behind a barrier that wasn't calculated."]}, "run_times": {"this_property": ["Our DFT code, r²SCAN single point (16 atoms, 48 k-points): 12 s on 4 vCPUs (Intel Xeon 6975P-C).", "Our DFT code, HSE06 single point with band energies (16 atoms, 54 k-points, bands at 2 k-points): 54 s on 16 vCPUs (AMD EPYC).", "Our DFT code, r²SCAN single point with band energies (16 atoms, 108 k-points, bands at 4 k-points): 10 s on 4 vCPUs (AMD EPYC 9R45).", "Our DFT code, r²SCAN DFPT Γ-point phonons, permittivity and Born charges with their ground state (16 atoms, 72 k-points, further k-points of its own for the field's response): 5 s on one H100 GPU.", "pydefect, finite-size charge corrections, 72 runs: 1 to 3 s each on 4 vCPUs, summing to 2.8 min.", "Its runs, timed or not, include those on the perfect crystal, and the semilocal search for the defect's structures."]}}